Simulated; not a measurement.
{"fragment": "SiH3Cl", "formula": "SiH3Cl", "covered_by": "Cl*, 14 in the cell, or 9.1 a nm²", "face": "NbSi₂(10-12)", "about": "Part of a network of reactions for the thermal atomic layer deposition of NbSi2 on itself. The slab was cut from the crystal at rev-vdW-DF2's lattice (a = 4.810, c = 6.607 Å), and is 7.6 Å thick, with its lowest 52% of atoms held and Si outermost. In rev-vdW-DF2 it had the lowest surface energy, by only 1 to 3%, of 24 endings of 6 low-index faces that aren't polar, each in its smallest cell, at chemical potentials midway between those of the film's equilibria with its two neighbouring solids. In rev-vdW-DF2's tests of this slab with Cl, CO and an adatom, a finer k-mesh than the energies' moved an energy of adsorption by up to 0.006 eV (0.5%), a wider cell (where the site was the same) by 0.01 eV (1.0%), and more held layers by 0.03 eV (2.5%), where the percentages are of those energies' mean size.", "method": "Plane-wave PAW DFT in our DFT code. rev-vdW-DF2 made the structures and vibrations, from starts that learned potentials proposed, and r²SCAN+rVV10, optB88-vdW and RPBE are single points on those structures. optB88-vdW is close kin to rev-vdW-DF2, so their agreement shows little. RPBE has no dispersion, so it binds large fragments too weakly, to the slab and to each other. A star marks what is adsorbed. Energies are electronic, with no zero-point energy unless they say so. PET-MAD ran with D3 dispersion. The slab is Nb27Si60, with its lowest 45 atoms held, in a cell of 1.53 nm² by 27.5 Å, with a dipole correction. Its k-mesh is 2×2 shifted for structures and 3×3 shifted for energies, which are extrapolated from a Gaussian smearing of 0.2 eV. Each energy had a search for lower electronic states. rev-vdW-DF2's also tested for a magnet, and the other methods have spin only where it found one. In a bond or a structure the slab's atoms are marked (s) and the layer's (l), and z is from the slab's highest atom under the layer alone. Atoms count as bonded within 1.22 times the sum of their covalent radii plus 0.1 Å, and hollows of different stacking aren't told apart. Wavenumbers are with the slab held still, so by the reduced mass the stretch of a bond to one of its atoms is too low, by up to about half where that atom is much the lighter. The layer is held still too, so the stretch of a heavy atom's bond to one of its light atoms can be several times too low. The layer's copies are spectators, and whatever the equation names is added to them. Every structure has that same count, which stay whole on the slab but are arranged anew, and its energy is taken against the layer alone, as its own search arranged it, which needn't be the lowest way. What is added can squeeze the spectators into the rest of a small cell, which can cost more than on a wide face at this coverage. Only a metal atom that is added, bare or in a complex, may bond to spectators, and not if one of its ligands is their like. Any other bond to one counts as another species, and so as another step. Whether such a layer would form, or last at a process's temperature, isn't tested here.", "the_layer_alone_in_rev-vdW-DF2": {"copies_by_their_bonds": {"Cl to 1 Nb and 1 Si": 9, "Cl to 1 Si": 4, "Cl to 2 Nb": 1}, "it_rebuilds_the_face": "It moves atoms of the slab by up to about 1.6 Å."}, "known_errors": ["Against 9 binding energies of H, O and small molecules on Ru, Rh and Ir, derived from measurements, the mean absolute error was 0.33 eV (29% of the mean size) in rev-vdW-DF2, 0.49 (43%) in r²SCAN+rVV10, 0.33 (29%) in optB88-vdW and 0.29 (25%) in RPBE. In rev-vdW-DF2, all of them were too strong. RPBE's error is mostly that of NH₃ and two alkanes, which it binds too weakly or not at all. In rev-vdW-DF2, 7 differences between them of over 0.2 eV (0.61 on average) were 25% off, and 100% had the right sign. So rev-vdW-DF2 missed our pass mark (0.2 eV and 25%, with differences under 50% off and 85% right in sign). Trends between faces are barely tested. No measured case had a halogen, a precursor or a large ligand, or was on Mo or a compound.", "That check is of clean faces. Among spectators only two values were checked, water's binding among O on Ru and CO's barrier to burning among O on Rh (with 0.44 of a layer, against the measured 0.5), and the mean absolute error was 0.18 eV (20% of the mean size) in rev-vdW-DF2, 0.33 (37%) in r²SCAN+rVV10, 0.18 (21%) in optB88-vdW and 0.27 (30%) in RPBE. These are too few for a pass.", "A lower arrangement may exist. A fragment that is no step's reactant has seldom had such a start.", "Of 161 random states and tops on covered faces, a search twice as long from another seed found one lower by over 0.1 eV for 29 (18%), by 1.12 eV at most, and only a higher one for 25. It found one for 1 of the 2 that had none.", "In 14 random cases with no spin in the narrower cells, VASP's r²SCAN+rVV10 gave the saddles' heights over their two ends within 0.008 eV of this program's on average (1.0% of their mean size), and 0.04 eV at worst."], "search": "The learned potential PET-MAD relaxed 112 starts, and then 96 changes to the lowest. The starts brought the free molecule down onto the layer or into a hole in it, or took its poses from the clean face, so a lower form may lie behind a barrier. Some were set aside, as it broke up (6 starts); a spectator rose out of contact with the slab (2 starts); one of the slab's atoms left its site (1 start). Another learned potential relaxed the lowest again. DFT relaxed 5 of the proposed structures.", "reaction": "SiH3Cl(g) → SiH3Cl*", "its_energy_eV": {"covered": {"rev-vdW-DF2": -0.29, "r²SCAN+rVV10": -0.29, "optB88-vdW": -0.39, "RPBE": 0.16, "range": "0.55 eV, 195% of their mean size (0.10 eV without RPBE)", "signs": "differ, but only by RPBE's"}, "clean": {"rev-vdW-DF2": -1.0, "r²SCAN+rVV10": -1.03, "optB88-vdW": -0.84, "RPBE": -0.22}}, "rise_from_the_clean_face_eV": {"rev-vdW-DF2": 0.71, "r²SCAN+rVV10": 0.74, "optB88-vdW": 0.46, "RPBE": 0.37, "range": "0.37 eV, 65% of their mean size (0.28 eV without RPBE)", "signs": "agree"}, "in_rev-vdW-DF2": {"bonded": "it lies clear of the slab", "bonded_on_the_clean_face": "Si to 2 Nb and 1 Si; H to 1 Nb (×2)", "bonds_to_the_slab_Å": "none, and the nearest contact is 4.26 Å", "own_bonds_Å": {"Si1–H2": 1.49, "Si1–H3": 1.49, "Si1–H4": 1.49, "Si1–Cl5": 2.08}, "bader_charge_e": 0.01, "bader_charges_e": {"Si1": 2.69, "H2": -0.64, "H3": -0.64, "H4": -0.64, "Cl5": -0.75}, "work_function_eV": {"the_layer_alone": 5.32, "with_it": 5.2}, "wavenumbers_cm-1": "29 41 45 54 69 106 514 638 639 913 924 926 2178 2192 2198", "to_the_nearest_spectators_Å": ["H2–Cl(l) 3.29", "Cl5–Cl(l) 3.68", "Si1–Cl(l) 3.68"], "structure_Å": "Si1 0.00 0.00 4.01; H2 1.31 -0.13 3.32; H3 0.15 -0.18 5.48; H4 -0.62 1.31 3.70; Cl5 -1.26 -1.49 3.31; Cl(l) 2.44 1.05 0.47; Cl(l) -0.67 -4.26 0.95; Cl(l) -0.73 0.65 0.46"}, "notes": ["SiH3Cl* is bound differently on the clean face (Si to 2 Nb and 1 Si; H to 1 Nb (×2)), so the two faces' values are of unlike states."], "doubts": ["Some of these results are doubtful; see the notes after them."], "notes_on_the_results": {"doubts": ["SiH3Cl*, with the layer, moves an atom of the slab by about 1.63 Å, so it doesn't simply lie on the face as that was cut.", "In rev-vdW-DF2 2 of 5 starts of SiH3Cl* didn't stay as they were. The lowest of those became SiH2Cl* + H*, 0.84 eV above the given state, which may be short-lived.", "In rev-vdW-DF2 1 of 4 starts of SiH3Cl* on the clean face didn't stay as they were. The lowest of those became SiH2Cl* + H*, 0.10 eV above the given state, which may be short-lived."]}, "run_times": ["a search for a fragment's layers with the learned potential PET-MAD (107 atoms): 3,596 s on 16 vCPUs (AMD EPYC).", "anneals by molecular dynamics, and relaxations with a learned potential, and not DFT (101 atoms): 86 s on one shared H100.", "relaxations with a learned potential, and not DFT, 2 runs (101 to 106 atoms): 1 s each on one shared H100.", "rev-vdW-DF2 relaxation of a slab in our DFT code, 10 runs (101 to 106 atoms): 80 to 569 s each on 16 vCPUs (AMD EPYC, Intel Xeon).", "rev-vdW-DF2 single point on a slab in our DFT code, with a search for lower electronic states, 9 runs (101 to 106 atoms): 29 to 909 s each on 16 vCPUs (AMD EPYC, Intel Xeon).", "a search for a fragment's poses with the learned potential PET-MAD (92 atoms): 336 s on 16 vCPUs (AMD EPYC).", "a search for a fragment's poses among spectators with the learned potential PET-MAD (106 atoms): 2,255 s on 16 vCPUs (Intel Xeon).", "r²SCAN+rVV10 single point on a slab in our DFT code, with a search for lower electronic states, 5 runs (101 to 106 atoms): 156 to 228 s each on 16 vCPUs (AMD EPYC, Intel Xeon).", "optB88-vdW single point on a slab in our DFT code, with a search for lower electronic states, 5 runs (101 to 106 atoms): 52 to 201 s each on 16 vCPUs (AMD EPYC, Intel Xeon).", "RPBE single point on a slab in our DFT code, with a search for lower electronic states, 5 runs (101 to 106 atoms): 27 to 121 s each on 16 vCPUs (AMD EPYC, Intel Xeon).", "rev-vdW-DF2 force constants of an adsorbate by finite differences in our DFT code (106 atoms): 439 s on 16 vCPUs (AMD EPYC).", "rev-vdW-DF2 relaxation with a molecule's height held in our DFT code, with the learned potential PET-MAD choosing the steps, 2 runs (106 atoms): 84 to 308 s each on 16 vCPUs (AMD EPYC, Intel Xeon)."]}